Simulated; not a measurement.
{"material": "amorphous Si₆₉Zn₃₁ oxide", "nominal_atomic_percent": {"O": 62.83, "Si": 25.65, "Zn": 11.52}, "how_its_cells_were_made": "The learned potential PET-MAD-S 1.6 cooled 6 melts of about 101 atoms (starting temperature 3900 to 4500 K) at 85 to 99 K/ps, with its pressure corrected to DFT's, to 45% of their starting temperature, and then to 300 K in a few ps. VASP, in r²SCAN+rVV10 without spin, then relaxed each glass's atoms and volume at 0 K. Springs kept the hot anions from pairing. So fast a quench leaves more disorder than a real glass has, and the composition may really crystallise or unmix.", "cell": "Number 6 of 6. One cell's values scatter about the glass's.", "atoms_in_the_cell": {"O": 64, "Si": 26, "Zn": 12}, "structure": {"method": "A learned potential's quench, last relaxed in r²SCAN+rVV10 by our DFT code.", "cubic_cell_side_angstrom": 11.328, "positions_angstrom": {"O": [[10.13, 1.41, 1.61], [0.81, 4.47, 2.05], [2.21, 11.01, 9.68], [7.75, 0.95, 0.43], [2.56, 3.68, 3.88], [0.31, 2.57, 9.06], [3.19, 10.37, 6.28], [5.73, 11.25, 5.94], [7.32, 11.08, 9.4], [8.66, 6.19, 7.94], [5.17, 3.55, 3.58], [2.36, 8.49, 8.87], [8.26, 6.01, 5.28], [1.08, 5.89, 5.39], [3.61, 1.89, 10.48], [2.62, 1.77, 8.07], [7.55, 4.2, 1.26], [7.64, 4.05, 6.71], [4.67, 8.13, 2.34], [8.2, 10.67, 3.74], [0.33, 1.46, 6.65], [0.95, 10.69, 4.78], [6.19, 6.61, 0.92], [0.87, 1.88, 3.07], [9.79, 6.09, 2.01], [10.61, 8.3, 0.79], [0.08, 3.66, 4.6], [9.7, 8.55, 3.24], [3.14, 7.04, 4.2], [0.13, 9.51, 9.95], [7.02, 7.9, 9.02], [3.12, 6.93, 6.8], [6.25, 6.93, 6.69], [7.59, 8.46, 4.89], [9.96, 3.42, 10.96], [4.69, 0.17, 8.94], [1.28, 1.75, 0.51], [3.7, 5.36, 2.23], [1.4, 8.43, 5.61], [3.51, 2.82, 1.57], [0.68, 7.6, 2.79], [10.26, 4.82, 6.55], [0.68, 10.83, 1.87], [9.1, 10.1, 11.09], [2.52, 6.57, 0.18], [7.82, 1.39, 6.76], [5.64, 9.12, 0.14], [1.36, 3.83, 6.98], [7.82, 1.94, 3.49], [5.84, 6.63, 4.16], [0.16, 5.72, 10.57], [7.93, 5.79, 10.44], [9.67, 1.0, 9.89], [9.49, 7.85, 9.78], [5.28, 9.22, 7.46], [2.31, 4.06, 10.85], [9.06, 3.08, 8.52], [0.9, 10.16, 7.51], [2.29, 5.83, 9.0], [4.61, 7.08, 8.85], [4.8, 8.96, 4.83], [5.54, 4.6, 10.92], [7.28, 8.64, 2.24], [6.41, 2.51, 8.57]], "Si": [[8.72, 5.25, 6.64], [2.59, 2.66, 0.26], [0.37, 4.55, 5.93], [10.12, 2.54, 9.62], [10.17, 8.94, 10.74], [1.62, 9.97, 6.07], [2.18, 7.04, 5.51], [6.99, 7.0, 5.25], [1.38, 9.78, 9.01], [1.13, 2.37, 7.67], [3.82, 3.86, 2.84], [4.61, 7.66, 3.88], [7.75, 2.74, 7.65], [1.71, 5.56, 10.49], [5.99, 8.21, 1.37], [5.8, 7.77, 7.98], [8.44, 0.14, 10.51], [10.47, 7.51, 2.19], [8.3, 6.92, 9.31], [1.06, 3.53, 3.31], [3.25, 0.82, 9.22], [8.19, 9.09, 3.52], [0.37, 1.04, 1.68], [3.04, 7.1, 8.41], [4.76, 9.98, 6.09], [6.9, 5.28, 0.24]], "Zn": [[5.71, 10.3, 10.12], [0.51, 1.22, 4.86], [8.5, 0.55, 2.3], [8.71, 2.64, 0.82], [6.34, 0.49, 7.79], [0.7, 9.53, 3.2], [10.57, 4.96, 0.71], [6.86, 3.41, 2.96], [4.24, 5.83, 0.44], [1.92, 6.26, 2.1], [5.29, 3.0, 9.95], [7.3, 0.81, 4.95]]}}, "density": {"method": "The volume that VASP's r²SCAN+rVV10 gave after the learned potential's quench.", "known_error": "It was 4% from the measured density (root mean square) in 45 oxide glasses and dense films.", "g_per_cm3": 2.9}, "thermal_conductivity": {"method": "Calculated by the harmonic theory of Allen and Feldman, in r²SCAN+rVV10 without spin, by our plane-wave PAW DFT code. That relaxed the cell's atoms again at its volume, to 0.003 eV/Å, and found its force constants by perturbation theory, at 500 eV and Γ. They were interpolated to 4×4×4 wavevectors, with the long-ranged forces of the Born charges. A mode's diffusivity sums its couplings to the others by the heat flux, and we gave that sum's delta function a Gaussian's standard deviation of 1.3 meV, which is four spacings of the lower half of the modes. The modes have Bose–Einstein statistics, and the structure is frozen at every temperature. Anharmonicity, the long free paths of sound waves, any electrons' heat and a film's interfaces are left out.", "known_error": "It usually reads low, and it failed its check on films. For about 55 bulk oxide glasses at room temperature, it gave a median 0.8 of the measured value, and 0.65 to 1.1 for eight in ten. About a quarter of those were measured as diffusivities, which we multiplied by our own heat capacities. For 19 oxide and nitride films the median was 0.8 too, but that range was 0.5 to 1.6, and it predicted the changes between one laboratory's films no better than assuming none. In–Zn and In–Ga–Zn oxides read 0.45 to 0.75, and no oxide of Hf or Zr could be checked. Other temperatures are nearly unchecked, and the cold values can be much lower still, as Si₃N₄'s was at 100 K.", "at_300_k_w_per_m_k": 0.757, "along_x_y_and_z_at_300_k_w_per_m_k": [0.759, 0.741, 0.772], "by_temperature_w_per_m_k": {"100 K": 0.416, "150 K": 0.553, "200 K": 0.645, "250 K": 0.709, "300 K": 0.757, "400 K": 0.823, "500 K": 0.864, "600 K": 0.891}}, "dielectric_response": {"method": "Perturbation theory in r²SCAN+rVV10 by our DFT code, on a shifted 2×2×2 mesh, with the ions' part from the harmonic modes at Γ. One soft mode can dominate that part in a cell.", "known_error": "These weren't themselves checked against measurements. In 356 oxide cells both constants were a median 2% above those of a method in VASP, whose static constant erred by about 25% against measured oxides. That one was 1.6 to 1.8 times too high for five of nine films with much La or Zr, and only 0.4 to 0.6 of the four highest measured constants, those of Nb₂O₅, SrTa₂O₆, LaLuO₃ and a bismuth borate.", "electronic_dielectric_constant": 2.44, "static_dielectric_constant": 5.23, "mean_born_charges_e": {"O": -1.69, "Si": 3.25, "Zn": 1.97}}, "run_times": ["r²SCAN+rVV10 relaxation, perturbation theory with a field and Allen–Feldman sums in our DFT code (102 atoms): 490 s on 16 vCPUs (AMD EPYC)."]}